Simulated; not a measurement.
{"formula": "CaVP2O7", "space_group": "P-1", "property": "band gap", "method": {"name": "HSE06, without phonons or spin–orbit coupling", "program": "dft", "known_error": "In our tests on seven magnetic oxides of Ti or V, HSE06's gap was 0.9 to 2.2 eV wider than the measured one."}, "notes": ["Whether the gap is direct is judged in the zone of the magnetic cell, which is twice as large as the crystal's primitive cell and folds its bands.", "Excitations within a partly filled d shell can absorb light far below this gap.", "The remaining notes are on the crystal's structure and ground state.", "r²SCAN+U can choose the wrong magnetic order, or give one to a crystal that really has none."], "structure": {"cell": {"a": 6.493, "b": 6.59, "c": 6.606, "alpha": 66.01, "beta": 87.29, "gamma": 82.97}, "sites": [["Ca", "2i", 0.1284, 0.2363, 0.3105], ["V", "2i", 0.3508, 0.3988, 0.7225], ["P", "2i", 0.1428, 0.7353, 0.2415], ["P", "2i", 0.3725, 0.8631, 0.8215], ["O", "2i", 0.0248, 0.3839, 0.8052], ["O", "2i", 0.0648, 0.8817, 0.3596], ["O", "2i", 0.2317, 0.8999, 0.0155], ["O", "2i", 0.2636, 0.708, 0.757], ["O", "2i", 0.322, 0.5543, 0.3612], ["O", "2i", 0.3733, 0.1003, 0.6468], ["O", "2i", 0.414, 0.2423, 0.0762]], "relaxed_in": "r²SCAN+U (U = 1 eV on V)", "starting_structure": "a calculated one from the Materials Project"}, "values": {"band_gap_eV": 4.23, "gap_type": "direct", "least_direct_gap_eV": 4.23, "sizes_of_the_largest_moments_within_atomic_spheres_μB": {"V": 2.31}}, "ground_state": {"method": "r²SCAN+U", "program": "dft", "energy_above_hull_meV_per_atom": 0, "band_gap_eV": 3.31, "magnetic_order": "antiferromagnetic"}, "run_times": {"this_property": ["HSE06 single point with band energies (44 atoms, 12 k-points, bands at 7 k-points, spin-polarised): 76 s on 16 vCPUs (AMD EPYC)."]}}